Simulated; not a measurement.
{"formula": "Ba3GaPu2O9", "space_group": "P3", "property": "Bader charges", "method": {"name": "r²SCAN+U (U = 1 eV on Pu), with Bader's analysis of the density", "program": "our DFT code", "known_error": "In our tests on over 100 crystals, our DFT code's and VASP's mean charges of an element differed by 0.01 e in the median, and by about 0.3 e at most, in perchlorates, where our DFT code's match a calculation with all the electrons."}, "notes": ["Sites are numbered by element in the order of the structure's list, and are given only where an element's atoms differ by 0.05 e or more.", "A Bader charge is not an oxidation state: in a salt it's usually smaller, and in an alloy it also counts how the atoms share the space.", "Our own script averages the atoms' charges, and gives any maximum of the density on a bond between two like atoms of a non-metal or metalloid to those atoms.", "The values leave out spin–orbit coupling.", "The remaining notes are on the crystal's structure and ground state.", "r²SCAN+U can choose the wrong magnetic order, or give one to a crystal that really has none.", "With a U, an order of the f orbitals can distort a crystal far more than it really does."], "caution": "The crystal's structure or ground state is in some doubt; see the notes after the results.", "structure": {"cell": {"a": 5.973, "c": 7.39}, "sites": [["Ba", "1a", 0, 0, 0], ["Ba", "1b", "1/3", "2/3", 0.3392], ["Ba", "1c", "2/3", "1/3", 0.6538], ["Ga", "1a", 0, 0, 0.501], ["Pu", "1b", "1/3", "2/3", 0.8147], ["Pu", "1c", "2/3", "1/3", 0.1776], ["O", "3d", 0.1568, 0.3172, 0.6515], ["O", "3d", 0.3229, 0.1642, 0.3365], ["O", "3d", 0.5015, 0.4968, 0.0033]], "relaxed_in": "r²SCAN+U (U = 1 eV on Pu)", "starting_structure": "a calculated one from the Alexandria database"}, "values": {"mean_charges_e": {"Ba": 1.58, "Ga": 1.99, "Pu": 2.46, "O": -1.3}, "charges_of_unlike_sites_e": {"Pu1": 2.39, "Pu2": 2.53, "O1": -1.33, "O2": -1.28, "O3": -1.27}, "mean_basin_volumes_Å3": {"Ba": 23.0, "Ga": 7.3, "Pu": 14.6, "O": 13.6}}, "ground_state": {"method": "r²SCAN+U", "program": "our DFT code", "energy_above_hull_meV_per_atom": 23, "magnetic_order": "ferromagnetic", "kind_of_order_is_decided_in_this_method": false}, "notes_on_the_results": {"notes": ["The remaining notes are on the crystal's structure and ground state.", "The crystal's structure is within 0.1 Å of space group P3m1.", "The crystal's relaxation began in space group P-3m1 with 15 atoms in the primitive cell, and didn't keep that symmetry.", "The ground state's moments on plutonium are the spins alone, without the orbital moments that spin–orbit coupling brings. The real moments on plutonium, and their order, may be quite different, or they may vanish.", "The magnetic order is undecided, since the lowest states are too close to rank with confidence."]}, "run_times": {"this_property": ["Our DFT code, r²SCAN+U single point with Bader charges (15 atoms, 192 k-points, spin-polarised): 2.3 min on 16 vCPUs (Intel Xeon)."]}}